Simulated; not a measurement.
{"formula": "CaPd12Bi3", "space_group": "P4/mmm", "property": "optical response and colour of a metal", "method": {"name": "r²SCAN", "program": "dft", "known_error": "In our tests on 21 metals, its reflectance near 633 nm missed the measured one by 4 percentage points in the median, but by 19 to 28 in copper, TiN and AuAl₂, and in an earlier test by 38 in VN."}, "notes": ["The spectrum is that of independent particles, without local fields or spin–orbit coupling. The free electrons' damping isn't calculated, but taken as 0.1 eV. The transitions between bands are smeared by 0.1 eV, and their lifetimes, which would smooth peaks and dips, are left out.", "A reflectance is a flat surface's at normal incidence, and the colour is that of its mirror reflection in daylight. They and ε are means over polarisations. The film is free-standing and has that mean ε, and the sunlight is AM1.5G. The sphere is far smaller than the wavelength, and a value for a range is a mean over photon energy.", "The lowest plasmon is taken as the first energy at which ε₁ rises through zero with an ε₂ under 2, or under 5 if that zero is sharp."], "values": {"unscreened_plasma_energy_of_free_electrons_eV": 2.47, "least_unscreened_plasma_energy_over_polarisations_eV": 1.77, "polarisation_of_plasmon_and_onset": "across c", "lowest_plasmon_eV": null, "interband_onset_eV": null, "reflectance_percent": {"450 nm": 63, "550 nm": 65, "633 nm": 64, "650 nm": 63}, "permittivity_at_633_nm": {"ε1": -3.4, "ε2": 35}, "interband_ε2": {"0.5 eV": 68, "0.75 eV": 61, "1 eV": 40, "1.25 eV": 31, "1.5 eV": 30, "2 eV": 34, "3 eV": 12, "5 eV": 6.6}, "plasmonic_quality_−ε1/ε2_at_633_nm": 0.09, "colour_CIELAB": {"L*": 84, "a*": 0, "b*": 1, "C*": 1}, "sunlight_absorbed_by_an_opaque_piece_percent": 38, "daylight_through_a_10_nm_film_percent": 15, "width_of_hyperbolic_range_eV": 0.0, "absorption_of_a_small_sphere_in_water_um2_per_um3": {"400 to 700 nm": 13, "700 to 1350 nm": 3.9}, "mean_interband_ε2_from_800_to_2500_nm": 45}, "structure": {"cell": {"a": 4.099, "c": 16.363}, "sites": [["Ca", "1a", 0, 0, 0], ["Pd", "1c", 0.5, 0.5, 0], ["Pd", "1d", 0.5, 0.5, 0.5], ["Pd", "2h", 0.5, 0.5, 0.2552], ["Pd", "4i", 0, 0.5, 0.1269], ["Pd", "4i", 0, 0.5, 0.3754], ["Bi", "1b", 0, 0, 0.5], ["Bi", "2g", 0, 0, 0.2442]], "relaxed_in": "r²SCAN", "starting_structure": "a calculated one from the Alexandria database"}, "ground_state": {"method": "r²SCAN", "program": "dft", "energy_above_hull_meV_per_atom": 15, "magnetic_order": "none"}, "notes_on_the_results": {"notes": ["The free electrons' plasma energy is 2.47 eV (2.8 across c and 1.8 along c). The plasmon is given for light polarised across c, where the crystal conducts best. That polarisation's ε₁ first rises through zero at 0.38 eV, but with an ε₂ of 68 that is too damped to count as a plasmon. That polarisation has no plasmon up to 24 eV.", "For light polarised across c, the ε₂ of the transitions between bands is already over 1 at 0.3 eV, the lowest energy that is looked at, so no onset is given.", "The absorption of a small sphere of it in water has no strong, clear peak between 0.5 and 5 eV, but rises to 68 μm² per μm³ by 5 eV. The sphere's plasmon needs ε₁ near −3.5 and a small ε₂.", "From 0.84 eV to 1.29 eV, ε₁ is negative for one polarisation and positive for another, and that is the widest of several such stretches. But to count as hyperbolic it has to be larger in size than ε₂ in both, and no such range is 0.05 eV wide. Within that stretch it comes nearest at 1.08 eV, where ε is 6.7 + 34i across c and −7.7 + 41i along c."]}, "run_times": {"this_property": ["r²SCAN single point with independent-particle optics (16 atoms, 256 k-points, 128-point k-mesh for the optics, 288 bands, k·p interpolation between the k-points): 11 min on 4 vCPUs (Intel Xeon)."]}}